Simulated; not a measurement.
{"formula": "Rb3Mg2US6", "space_group": "C2/m", "property": "refractive index and optical absorption", "method": {"name": "r²SCAN+rVV10 by independent particles, moved to HSE06's gap, without excitons, local fields, phonons or spin–orbit coupling", "program": "dft", "known_error": "We have no test on magnets, and in our tests on 54 other crystals with direct gaps over 1.2 eV, it missed the refractive index measured below the gap by 3% on average."}, "notes": ["In a magnet one shift for all transitions is crude, and those within an ion's own shell, which colour many such crystals, are missing. With uranium, spin–orbit coupling could lower the edge by anything from almost nothing to about 1.2 eV, and no value from this spectrum is corrected for that. If p, d or f levels of uranium form a band edge, spin–orbit coupling mixes them, which can brighten a weak or forbidden transition, though not one that parity forbids, and can shrink the spread between polarisations. r²SCAN+rVV10 misplaces the f levels of uranium, so the transitions from or to them are unreliable.", "Spin–orbit coupling, which is left out, splits a partly filled f shell, and may change the gap and this spectrum markedly.", "The onsets share the error of HSE06's gap. We have no test on such magnets, and in our tests on four magnetic dioxides of actinides HSE06 missed the measured gap by 0.3 eV on average.", "Coordinates of k are in the reciprocal axes of the conventional cell.", "The remaining notes are on the crystal's structure and ground state.", "A partly filled 5f shell has several states in r²SCAN, and a calculation can end in one that is up to 0.1 eV per atom above the lowest, with another gap and another ranking of the magnetic orders.", "The ground state's moments on uranium are the spins alone, without the orbital moments that spin–orbit coupling brings. The real moments on uranium, and their order, may be quite different, or they may vanish.", "r²SCAN puts the filled 5f levels of uranium too high and the empty ones too low, so the real gap may be much wider than r²SCAN's.", "With spin–orbit coupling a gap in r²SCAN+rVV10 is usually too narrow, so it needn't be nearer the real one than the gap without.", "r²SCAN+rVV10 can choose the wrong magnetic order, or give one to a crystal that really has none."], "caution": "The crystal's structure or ground state is in some doubt; see the notes after the results.", "structure": {"cell": {"a": 6.735, "b": 11.673, "c": 7.913, "beta": 106.41}, "sites": [["Rb", "2a", 0, 0, 0], ["Rb", "4g", 0, 0.3297, 0], ["Mg", "4h", 0, 0.1664, 0.5], ["U", "2d", 0, 0.5, 0.5], ["S", "4i", 0.2327, 0, 0.6882], ["S", "8j", 0.2276, 0.3349, 0.6864]], "relaxed_in": "r²SCAN+rVV10", "starting_structure": "a calculated one from the Alexandria database"}, "values": {"refractive_index_at_long_wavelengths": 2.12, "electronic_permittivity": 4.51, "refractive_index_at_589_nm": 2.21, "refractive_index_at_589_nm_by_polarisation": {"perpendicular to the ab plane": 2.15, "along a": 2.25, "along b": 2.25}, "birefringence_at_long_wavelengths": 0.075, "birefringence_at_589_nm": 0.1, "abbe_number": 16, "onset_of_direct_absorption_at_1_per_μm_eV": 3.59, "onset_above_band_gap_eV": 0.79, "onset_of_direct_absorption_at_10_per_μm_eV": 3.88, "direct_absorption_at_589_nm_per_μm": 0, "efficiency_of_an_ideal_solar_cell_0.5_μm_thick_by_direct_absorption_percent": 1.6}, "ground_state": {"method": "r²SCAN+rVV10", "program": "dft", "energy_above_hull_meV_per_atom": 7, "magnetic_order": "ferromagnetic", "kind_of_order_is_decided_in_this_method": false}, "notes_on_the_results": {"notes": ["Every transition is moved up by 1.42 eV, which makes the least direct gap 2.94 eV, as in HSE06. The band gap in HSE06 is 2.80 eV, and without phonons nothing is absorbed between the two.", "The transition across r²SCAN+rVV10's least direct gap, at the zone-boundary point k = (0, 0, 0.5), is forbidden or nearly so: its Kane energy 2|p|²/m is under 0.01 eV. The first transition at that point whose mean Kane energy is 1 eV or more lies 2.63 eV higher.", "Direct absorption that is under 1 per μm, but can still matter in a thick piece, begins at the least direct gap of 2.94 eV.", "Some polarisation reaches 1 per μm at 3.57 eV, and at 3.75 eV all of them do, a spread of 0.18 eV. The first polarisation lies along b and the last perpendicular to the ab plane, 90° apart.", "Up to 10 eV, the mean ε₂, smoothed by 0.1 eV, has peaks of 4.0 at 4.2 eV, 3.2 at 4.9 eV and 5.0 at 6.0 eV.", "Sunlight (AM1.5G) offers 3.1 mA/cm² above the band gap of 2.80 eV, of which a film 500 nm thick on a mirror, with no reflection at its front, absorbs 0.7 by direct transitions. With only the radiative loss of a perfect absorber with that gap, a film's efficiency would be 1.6%.", "The remaining notes are on the crystal's structure and ground state.", "The magnetic order is undecided, since the lowest states are too close to rank with confidence."]}, "run_times": {"this_property": ["HSE06 single point with band energies, 2 runs (12 atoms, 3×3×3 k-mesh, bands at 7 k-points, spin-polarised): 3.3 to 6.4 min each on 16 vCPUs (Intel Xeon).", "PBEsol+U single point, 2 runs (12 atoms, 12 k-points, spin-polarised): 8 to 10 s each on 4 vCPUs.", "PBEsol+U search for the lowest filling of the orbitals (12 atoms, 12 k-points, spin-polarised, light settings): 49 s on 4 vCPUs (Intel Xeon).", "r²SCAN+rVV10 single point with independent-particle optics, 2 runs (12 atoms, 180 k-points, spin-polarised): 52 s (1 k-point for the optics, 34 empty bands) and 13 min (67 empty bands, k·p interpolation between the k-points) on 16 vCPUs (Intel Xeon).", "Together these used 6.4 vCPU-hours."]}}